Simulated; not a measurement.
{"formula": "YRhSn", "space_group": "P-62m", "property": "electron–phonon coupling and superconductivity", "method": {"name": "Harmonic phonons and their coupling to the electrons by linear response in PBEsol, with spin–orbit coupling, and then the isotropic Eliashberg equations, with an assumed μ* of 0.13, the conventional value (arXiv:cond-mat/9604124), which we take at the phonons' root mean square energy", "program": "dft", "known_error": "In our tests on 11 heavy superconductors it gave 0.4 to 3.4 times the measured transition temperatures, and typically 0.8 times."}, "notes": ["The mesh of phonons stands for a supercell 11 Å wide. The electrons' smearing of 0.4 eV, with which the phonons were calculated, can hide a weak charge-density wave. For the sums over the Fermi surface, the phonons and their coupling were interpolated onto a much denser mesh.", "Our own script gets the gap at 0 K, which is Δ and not 2Δ, from the isotropic transition by Mitrović's fit, the coherence length from that gap, and the penetration depth from λ and the plasma energy, as means over directions for a crystal without defects.", "It's in PBEsol since the DFT code's linear response in r²SCAN doesn't take spin–orbit coupling."], "caution": "Some of these results are doubtful; see the notes after them.", "structure": {"cell": {"a": 7.556, "c": 3.812}, "sites": [["Y", "3f", 0.4056, 0, 0], ["Rh", "1a", 0, 0, 0], ["Rh", "2d", "1/3", "2/3", 0.5], ["Sn", "3g", 0.7383, 0, 0.5]], "relaxed_in": "r²SCAN", "starting_structure": "a calculated one from the Materials Project"}, "values": {"electron_phonon_coupling_lambda": 0.56, "lambda_by_the_element_that_moves": {"Y": 0.15, "Rh": 0.2, "Sn": 0.21}, "three_lowest_branches_share_of_lambda_percent": 45, "most_strongly_coupled_share_of_the_zone_that_gives_half_of_lambda_percent": 27, "superconducting_temperature_K": 0.98, "superconducting_temperature_at_other_mu_star_K": {"0.10": 1.6, "0.16": 0.56}, "superconducting_temperature_anisotropic_K": 2.3, "superconducting_temperature_by_mcmillans_formula_K": 1.2, "superconducting_temperature_by_allen_and_dynes_formula_K": 1.3, "superconducting_gap_meV": 0.15, "gap_spread_percent": 200, "london_penetration_depth_nm": 78, "coherence_length_nm": 320, "sommerfeld_coefficient_with_phonon_enhancement_mJ_per_K2_per_mol_of_formula_units": 6.7, "states_of_both_spins_at_fermi_level_per_eV_per_atom": 0.61, "plasma_energy_eV": 3.2, "root_mean_square_fermi_speed_1e6_m_per_s": 0.36, "coupling_weighted_logarithmic_mean_phonon_energy_meV": 8.6, "coupling_weighted_root_mean_square_phonon_energy_meV": 13, "lambda_times_mean_square_phonon_energy_meV2": 93, "phonon_energy_below_which_half_of_lambda_lies_meV": 11, "highest_phonon_energy_meV": 26}, "ground_state": {"method": "r²SCAN", "program": "dft", "energy_above_hull_meV_per_atom": 0, "magnetic_order": "none"}, "notes_on_the_results": {"notes": ["The values aren't for the structure given, but for the one to which it relaxes again in PBEsol without spin–orbit coupling, where its volume is 2.6% smaller.", "The anisotropic transition temperature is from equations that let the gap vary over the Fermi surface, and follow the density of states away from the Fermi level. At a quarter of that temperature, the middle 90% of the states at the Fermi level have gaps of 0.11 to 0.48 meV, a spread of 197% of their mean.", "With an eighth of the points on the mesh for the Fermi surface, λ comes out 6% higher, and the transition 0.2 K higher. That is usually mostly the coarser mesh's own error, and no error bar. The full mesh's density of states is within 3% of the converged one. The phonons' own mesh wasn't refined. At q = (0, 0, 0.5) and q = (0.5, 0, 0.5) in the reciprocal axes of the cell that is given, where a distortion would double the primitive cell, the phonons are merely interpolated, so an instability there could be missed."]}, "run_times": {"this_property": ["PBEsol single point, 2 runs (9 atoms): 7 s (54 k-points) and 20 s (637 k-points) on 4 vCPUs (AMD EPYC).", "PBEsol relaxation (9 atoms, 250 k-points, 5 steps): 29 s on 4 vCPUs (AMD EPYC).", "PBEsol+SOC DFPT electron–phonon coupling with its ground state, Boltzmann resistivity and Eliashberg equations (9 atoms, 324 k-points, 12-point q-mesh, 6,144-point fine k- and q-mesh): 2.5 h on 60 vCPUs (AMD EPYC).", "Together these used 151 vCPU-hours."]}}